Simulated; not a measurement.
{"formula": "Na3LiNp2Se6", "space_group": "C2/m", "property": "refractive index and optical absorption", "method": {"name": "r²SCAN+rVV10 by independent particles, moved to HSE06's gap, without excitons, local fields, phonons or spin–orbit coupling", "program": "dft", "known_error": "We have no test on magnets, and in our tests on 54 other crystals with direct gaps over 1.2 eV, it missed the refractive index measured below the gap by 3% on average."}, "notes": ["In a magnet one shift for all transitions is crude, and those within an ion's own shell, which colour many such crystals, are missing. With Np, spin–orbit coupling could lower the edge by anything from almost nothing to about 1.2 eV, and no value from this spectrum is corrected for that. If p, d or f levels of Np form a band edge, spin–orbit coupling mixes them, which can brighten a weak or forbidden transition, though not one that parity forbids, and can shrink the spread between polarisations. r²SCAN+rVV10 misplaces the f levels of Np, so the transitions from or to them are unreliable.", "Spin–orbit coupling, which is left out, splits a partly filled f shell, and may change the gap and this spectrum markedly.", "The onsets share the error of HSE06's gap. We have no test on such magnets, and in our tests on four magnetic dioxides of actinides HSE06 missed the measured gap by 0.3 eV on average.", "The remaining notes are on the crystal's structure and ground state.", "A partly filled 5f shell has several states in r²SCAN, and a calculation can end in one that is up to 0.1 eV per atom above the lowest, with another gap and another ranking of the magnetic orders.", "The ground state's moments on neptunium are the spins alone, without the orbital moments that spin–orbit coupling brings. The real moments on neptunium, and their order, may be quite different, or they may vanish.", "r²SCAN puts the filled 5f levels of neptunium too high and the empty ones too low, so the real gap may be much wider than r²SCAN's.", "With spin–orbit coupling a gap in r²SCAN+rVV10 is usually too narrow, so it needn't be nearer the real one than the gap without.", "r²SCAN+rVV10 can choose the wrong magnetic order, or give one to a crystal that really has none."], "caution": "The crystal's structure or ground state is in some doubt; see the notes after the results.", "structure": {"cell": {"a": 7.13, "b": 12.342, "c": 7.208, "beta": 109.22}, "sites": [["Na", "2a", 0, 0, 0], ["Na", "4g", 0, 0.337, 0], ["Li", "2d", 0, 0.5, 0.5], ["Np", "4h", 0, 0.167, 0.5], ["Se", "4i", 0.2359, 0, 0.7309], ["Se", "8j", 0.2476, 0.3294, 0.7306]], "relaxed_in": "r²SCAN+rVV10", "starting_structure": "a calculated one from the Alexandria database"}, "values": {"refractive_index_at_long_wavelengths": 2.4, "electronic_permittivity": 5.76, "refractive_index_at_589_nm": 2.65, "refractive_index_at_589_nm_by_polarisation": {"perpendicular to the ab plane": 2.45, "at 22° from b": 2.71, "at 22° from a": 2.76}, "birefringence_at_long_wavelengths": 0.177, "birefringence_at_589_nm": 0.306, "abbe_number": null, "onset_of_direct_absorption_at_1_per_μm_eV": 2.29, "onset_above_band_gap_eV": 0.08, "onset_of_direct_absorption_at_10_per_μm_eV": 2.86, "direct_absorption_at_589_nm_per_μm": 0, "efficiency_of_an_ideal_solar_cell_0.5_μm_thick_by_direct_absorption_percent": 16.3}, "ground_state": {"method": "r²SCAN+rVV10", "program": "dft", "energy_above_hull_meV_per_atom": 0, "magnetic_order": "antiferromagnetic"}, "notes_on_the_results": {"notes": ["Every transition is moved up by 1.07 eV, which makes the least direct gap 2.22 eV, as in HSE06. That is also its band gap, to within 0.02 eV.", "The transition across r²SCAN+rVV10's least direct gap is forbidden or nearly so: its Kane energy 2|p|²/m is under 0.01 eV. The first transition at that point whose mean Kane energy is 1 eV or more lies 1.96 eV higher.", "Some polarisation reaches 1 per μm at 2.26 eV, and at 2.39 eV all of them do, a spread of 0.13 eV. The first polarisation lies at 45° from b and the last at 48° from c, 73° apart.", "Up to 9 eV, the mean ε₂, smoothed by 0.1 eV, has peaks of 5.8 at 4.4 eV, 5.8 at 5.8 eV and 7.2 at 8.5 eV.", "The mean index rises by 0.1371 from 656 to 486 nm, for an Abbe number of 12.0, which doesn't count, since the crystal absorbs at or near those wavelengths.", "Sunlight (AM1.5G) offers 10.4 mA/cm² above the band gap of 2.21 eV, of which a film 500 nm thick on a mirror, with no reflection at its front, absorbs 9.3. With only the radiative loss of a perfect absorber with that gap, a film's efficiency would be 16.3%.", "The remaining notes are on the crystal's structure and ground state.", "The ground state's band edges weren't searched for again with spin–orbit coupling, so its gap with that may be too wide."]}, "run_times": {"this_property": ["HSE06 single point with band energies, 2 runs (24 atoms, 18 k-points, bands at 7 k-points, spin-polarised): 17 to 79 min each on 32 vCPUs (Intel Xeon).", "PBEsol+U single point, 2 runs (24 atoms, 4 k-points, spin-polarised): 26 s to 5.6 min each on 4 vCPUs (Intel Xeon).", "PBEsol+U search for the lowest filling of the orbitals (24 atoms, 4 k-points, spin-polarised, light settings): 9.3 min on 4 vCPUs (Intel Xeon).", "r²SCAN+rVV10 single point with independent-particle optics, with its SCF unconverged, 2 runs (24 atoms, 80 k-points, spin-polarised): 9.2 min (157 empty bands) and 12 min (1 k-point for the optics, 84 empty bands) on 16 vCPUs (Intel Xeon).", "r²SCAN+rVV10 single point with independent-particle optics, 2 runs (24 atoms, 80 k-points, spin-polarised): 21 min (1 k-point for the optics, 84 empty bands) and 52 min (157 empty bands, k·p interpolation between the k-points) on 32 vCPUs (Intel Xeon).", "Together these used 96 vCPU-hours."]}}